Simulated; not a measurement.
{"formula": "Ba2WF8", "space_group": "C2/m", "property": "magnetic ordering temperature, exchange couplings and magnons", "method": {"name": "r²SCAN+U (U = 3 eV on W) fit to collinear orders' energies, with a classical Monte Carlo", "program": "The DFT code and UppASD 6.0.2", "known_error": "On oxides and fluorides with a U it was mostly too low, and came within a quarter of the measured ordering temperature for 7 of 9 in our first test but only 1 of 11 in a second, where it gave 0.1 to 2 times the measured one, and it was far too high for a ferromagnetic iodide."}, "notes": ["These values belong to the calculated collinear order, which may well not be the real one, and another order would have others.", "The couplings are from the energies of collinear orders, with the relaxed crystal held. 10 runs were made, in cells of up to 22 atoms. The k-meshes have 30 to 36 points.", "The model leaves out anisotropy, which can hold a collinear order against a small gain.", "The Curie–Weiss temperature is much rougher than an ordering temperature, and can have the wrong sign where couplings compete.", "A coupling's neighbours are the number of such pairs that an atom of its first site has, on average.", "With the same couplings, quantum spins S would have mean-field and Curie–Weiss temperatures (S + 1)/S times as large as these classical ones.", "With a U the couplings and magnons may still be too strong. Classical spins order too low, which can hide that in the temperature.", "The values leave out spin–orbit coupling.", "The remaining notes are on the crystal's structure and ground state.", "The gap in r²SCAN+U may be too narrow, but a U on Mo or W can also open a gap in a crystal that is really a metal.", "The magnetic orders were compared without spin–orbit coupling, which is strong on W, and can change which is lowest.", "r²SCAN+U can choose the wrong magnetic order, or give one to a crystal that really has none."], "caution": "Some of these results are doubtful; see the notes after them.", "values": {"curie_temperature_K": null, "mean_field_temperature_K": null, "curie_weiss_temperature_K": -0.59, "model_keeps_the_order": false, "magnon_bandwidth_meV": null, "mean_spins_with_what_they_induce_μB": {"W": 2.0}, "chief_couplings": [{"pair": "W–W", "distance_Å": 4.97, "neighbours": 2, "J_meV": -0.08}, {"pair": "W–W", "distance_Å": 6.7, "neighbours": 4, "J_meV": 0.0}, {"pair": "W–W", "distance_Å": 7.23, "neighbours": 4, "J_meV": 0.0}, {"pair": "W–W", "distance_Å": 7.96, "neighbours": 2, "J_meV": 0.0}, {"pair": "W–W", "distance_Å": 9.39, "neighbours": 4, "J_meV": 0.0}]}, "structure": {"cell": {"a": 10.778, "b": 7.962, "c": 4.973, "beta": 108.92}, "sites": [["Ba", "4i", 0.3374, 0, 0.6421], ["W", "2a", 0, 0, 0], ["F", "4i", 0.1113, 0, 0.7627], ["F", "4i", 0.4109, 0, 0.1929], ["F", "8j", 0.1244, 0.1663, 0.2519]], "relaxed_in": "r²SCAN+U (U = 3 eV on W)", "starting_structure": "a calculated one from the Alexandria database"}, "ground_state": {"method": "r²SCAN+U", "program": "dft", "energy_above_hull_meV_per_atom": 28, "magnetic_order": "ferromagnetic", "kind_of_order_is_decided_in_this_method": false}, "notes_on_the_results": {"notes": ["They are fitted to E = −Σ J e·e over pairs of unit vectors, so a positive J favours parallel spins. There are 5 couplings, out to 9.4 Å, which take in those of longer bonds. The fit has no separate term for one bond within that reach. They have as many terms as there are energies, so nothing tests the fit. One of the orders lies 0.18 meV per spin below the calculated order.", "All of one atom's couplings add up to: W −0.15 meV.", "Cooled in UppASD, the model ends in another collinear order, 0.18 meV per spin below this order. In that state the W–W pairs at 4.97 Å that are parallel in this order have a mean cosine of −1.00, and the W–W pairs at 6.70 Å that are parallel in this order have a mean cosine of −1.00.", "In a classical Monte Carlo (UppASD) the cooled state orders at 0.41 K, against 0.78 K in mean field. Since that state isn't the collinear order that was calculated, neither of its temperatures is given as a value.", "The remaining notes are on the crystal's structure and ground state.", "The magnetic order is undecided, since the lowest states are too close to rank with confidence.", "The gap depends on the order: in r²SCAN+U and on the same k-points, another state, with opposed spins and no net moment, has a gap that is 0.11 eV wider."]}, "run_times": {"this_property": ["r²SCAN+U single point, 10 runs (22 atoms, spin-polarised): from 9 s to 17 s (both of those: 30 k-points) on 16 vCPUs, summing to 2.1 min.", "UppASD, classical Heisenberg Monte Carlo temperature scan with the model's ground state (1 spin and 8 couplings per cell, supercells of some thousands of spins): 32 s on 16 vCPUs (AMD EPYC).", "Together these used 43 vCPU-minutes."]}}